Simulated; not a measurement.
{"formula": "SrWO4", "space_group": "I4_1/a", "property": "the electronic and static permittivities, Born charges and optical vibrations at Γ", "method": {"name": "the dielectric response, starting from the crystal as relaxed in r²SCAN+D4", "program": "our DFT code", "run_in": "r²SCAN+D4", "as_run": ["Our DFT code calculated the response to a field by perturbation theory in r²SCAN, and the vibrations at Γ from displacements in r²SCAN+D4, for the relaxed crystal."], "by_quantity": ["birefringence: r²SCAN, of the electrons alone, at long wavelengths; in size", "electronic permittivity: r²SCAN", "refractive index: r²SCAN, of the electrons alone, at long wavelengths"], "in_general": "Perturbation theory gives the electronic permittivity and, except in most magnets, the Born charges. Where it can't take the ground state's functional, another stands in. Harmonic vibrations give the ions' part. Against measurements, r²SCAN's electronic permittivity was typically 5% off (HSE06's 2%), at worst 31% high or 66% low, and the top frequency 3%. Across 120 crystals, r²SCAN's static permittivity was typically 4% off below 20, and 21% above. Our DFT code gives the electrons' response and force constants. A repeat uses VASP. Our own scripts take slopes where runs give only forces or Berry phases, impose symmetry and sum rules, find the modes, and apply Gonze and Lee's formulas."}, "notes": ["Our DFT code calculated the response to a field by perturbation theory in r²SCAN, and the vibrations at Γ from displacements in r²SCAN+D4, for the relaxed crystal."], "values": {"electronic_permittivity": "3.36 (in r²SCAN)", "static_permittivity": 8.6, "refractive_index": "1.832 (in r²SCAN)", "birefringence": "0.009 (in r²SCAN)", "lowest_optical_vibration_at_Γ_in_cm⁻¹": 75, "highest_vibration_at_Γ_without_the_longitudinal_shift_in_cm⁻¹": 934, "highest_vibration_at_Γ_with_the_longitudinal_shift_in_cm⁻¹": 934}, "structure": {"origin_choice": 2, "cell": {"a": 5.424, "c": 11.892}, "sites": [["Sr", "4a", 0, 0.25, 0.125], ["W", "4b", 0, 0.25, 0.625], ["O", "16f", 0.1417, 0.015, 0.7079]], "relaxed_in": "r²SCAN+D4", "starting_structure": "a calculated one from the Materials Project"}, "notes_on_the_results": {"notes": ["Electronic permittivity ε∞, with the ions held: 3.35 in the plane of a and b and 3.38 along c, with a mean of 3.36. Well below the gap and above the vibrations, the mean gives a refractive index of 1.832, and the birefringence is 0.009, with the higher index for a field along c.", "Born charges in e, as means over directions: Sr +2.82, W +4.27, O −1.77 (principal values −3.14, −1.15 and −1.03).", "Static permittivity, with the ions free and the cell held: 9.18 in the plane of a and b and 7.58 along c, with a mean of 8.65. Of the 5.29 that the ions add to the mean, 1.99 comes from the vibration at 134 cm⁻¹ (kinetic energy 78% O and 21% Sr), 0.86 from that at 154 cm⁻¹ (52% Sr, 25% O and 23% W) and 0.60 from that at 251 cm⁻¹ (90% O). The polar vibrations' mean frequency, weighted by what each adds and taken over inverse squares, is 169 cm⁻¹.", "Optical vibrations at Γ, without the longitudinal shift, run from 75 to 934 cm⁻¹, and number 33. The lowest one's kinetic energy is 79% W and 14% O, and the highest one's 100% O. With the field that a long polar wave brings, the polar vibrations reach 906 cm⁻¹ at most, so the highest frequency is still the 934 of one that isn't polar."]}, "run_times": {"this_calculation": ["Our DFT code, r²SCAN+D4 finite-difference Γ-point phonons with their ground state (12 atoms, 75 k-points): 61 s on 16 vCPUs (AMD EPYC).", "Our DFT code, r²SCAN DFPT permittivity and Born charges with their ground state (12 atoms, 75 k-points, 75-point k-mesh for the density and further k-points of its own for the field's response): 8 s on 16 vCPUs (Intel Xeon).", "Together these used 18 vCPU-minutes."]}}